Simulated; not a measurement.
{"formula": "LaMgAuP2", "space_group": "P3m1", "property": "Seebeck coefficient against doping and temperature", "of": {"carriers": "electrons"}, "method": {"name": "Boltzmann equation at a constant relaxation time, on HSE06's bands with spin–orbit coupling, as our own script fitted them to its levels and r²SCAN's", "program": "The DFT code and BoltzTraP2 26.3.1", "known_error": "In our tests on 16 doped crystals with gaps under 1 eV in r²SCAN, it missed 66 measured coefficients by 20 μV/K in the median, and nine in ten by under 70."}, "notes": ["BoltzTraP2 interpolated the bands from 230 k-points that symmetry leaves distinct, and misses further points near the edges by about 4 meV.", "Each mass is that of one parabolic band with as many electrons and the same conductivity or Seebeck coefficient. Those are of the electrons alone, and count the undoped crystal's own among them.", "The values without an axis are for grains of all orientations side by side.", "While one sign of carrier conducts, the coefficient depends on how the relaxation time changes with energy, and not on its length. The second set of values has scattering in proportion to the density of states, which in doped crystals missed measurements by more, nearly always falling short, and sometimes had the wrong sign.", "The highest power factor is sought among the dopings of 10¹⁷ to 10²¹ per cm³ that give the coefficient the carriers' own sign, and leave the Fermi level within 0.5 eV of the gap.", "Doping only moves the Fermi level in the static crystal's bands, which is crude at 10²¹ per cm³. Phonon drag and polarons are left out, and whether the crystal can be so doped or so heated isn't calculated."], "caution": "Some of these results are doubtful; see the notes after them.", "structure": {"cell": {"a": 4.243, "c": 6.985}, "sites": [["La", "1a", 0, 0, 0], ["Mg", "1b", "1/3", "2/3", 0.4005], ["Au", "1c", "2/3", "1/3", 0.664], ["P", "1b", "1/3", "2/3", 0.7658], ["P", "1c", "2/3", "1/3", 0.2674]], "relaxed_in": "r²SCAN", "starting_structure": "a calculated one, made by putting other elements into a structure from the Materials Project or the Crystallography Open Database and relaxing it with the learned potential PET-OMat"}, "values": {"net_doping_per_cm3": [1e+18, 1e+19, 1e+20, 1e+21], "seebeck_coefficient_microvolt_per_K": {"300 K": [-543, -345, -158, -41], "600 K": [-625, -429, -235, -85], "900 K": [-319, -476, -290, -124]}, "seebeck_coefficient_with_scattering_by_density_of_states_microvolt_per_K": {"300 K": [-499, -303, -123, -9], "600 K": [-574, -381, -188, -30], "900 K": [59, -400, -231, -59]}, "seebeck_coefficient_by_axis_microvolt_per_K": {"a": {"300 K": [-545, -348, -161, -48], "600 K": [-633, -437, -244, -100], "900 K": [-269, -489, -305, -143]}, "c": {"300 K": [-540, -342, -154, -27], "600 K": [-614, -417, -222, -54], "900 K": [-419, -454, -262, -81]}}, "conductivity_over_relaxation_time_1e18_per_ohm_m_s": {"300 K": [0.059, 0.59, 5.8, 45], "600 K": [0.054, 0.54, 5.3, 43], "900 K": [0.088, 0.49, 4.7, 40]}, "conductivity_over_relaxation_time_by_axis_1e18_per_ohm_m_s": {"a": {"300 K": [0.05, 0.5, 5.0, 43], "600 K": [0.048, 0.48, 4.7, 43], "900 K": [0.088, 0.46, 4.5, 42]}, "c": {"300 K": [0.076, 0.76, 7.4, 48], "600 K": [0.066, 0.66, 6.4, 43], "900 K": [0.088, 0.55, 5.2, 36]}}, "undoped_seebeck_coefficient_microvolt_per_K": {"600 K": 26, "900 K": 36}, "undoped_seebeck_coefficient_with_scattering_by_density_of_states_microvolt_per_K": {"600 K": 474, "900 K": 332}, "undoped_seebeck_coefficient_by_axis_microvolt_per_K": {"a": {"600 K": 146, "900 K": 104}, "c": {"600 K": -249, "900 K": -134}}, "undoped_conductivity_over_relaxation_time_1e18_per_ohm_m_s": {"600 K": 0.003, "900 K": 0.077}, "undoped_conductivity_over_relaxation_time_by_axis_1e18_per_ohm_m_s": {"a": {"600 K": 0.0032, "900 K": 0.082}, "c": {"600 K": 0.0028, "900 K": 0.066}}, "undoped_carriers_of_each_sign_per_cm3": {"600 K": 2.6e+16, "900 K": 7e+17}, "fermi_level_above_the_conduction_band_bottom_eV": {"300 K": [-0.1, -0.04, 0.04, 0.23], "600 K": [-0.25, -0.13, 0.0, 0.21], "900 K": [-0.41, -0.25, -0.07, 0.19]}, "conductivity_mass_in_electron_masses": {"300 K": [0.48, 0.48, 0.49, 0.63], "600 K": [0.52, 0.52, 0.53, 0.66], "900 K": [0.58, 0.58, 0.59, 0.71]}, "seebeck_mass_in_electron_masses": {"300 K": [1.5, 1.5, 1.4, 1.4], "600 K": [1.4, 1.4, 1.4, 1.5], "900 K": [1.4, 1.4, 1.4, 1.6]}, "highest_power_factor_over_relaxation_time_1e10_W_per_m_K2_s": {"300 K": 14, "600 K": 35, "900 K": 62}, "doping_at_that_power_factor_per_cm3": {"300 K": 1e+20, "600 K": 3e+20, "900 K": 8e+20}, "seebeck_coefficient_at_that_power_factor_microvolt_per_K": {"300 K": -150, "600 K": -148, "900 K": -137}, "gap_of_these_bands_eV": 0.81}, "ground_state": {"method": "r²SCAN", "program": "dft", "energy_above_hull_meV_per_atom": 0, "magnetic_order": "none"}, "notes_on_the_results": {"notes": ["The bands are r²SCAN's, corrected by a fit to HSE06's own levels at 58 k-points. Near the edges the fit misses a point that is left out of it by about 4 meV, on average.", "The bands have a gap of 0.81 eV, against a gap of 0.57 eV in r²SCAN with spin–orbit coupling. HSE06 places f bands only roughly, so these results would be unreliable if the narrow f bands of La lay near a band edge, which this calculation doesn't tell.", "Within 0.3 eV of their bottom, the conduction bands have minima at L (3 valleys). Valleys with a barrier of under 15 meV between them count as one.", "The undoped crystal's own electrons and holes change the coefficient by 10 μV/K or more up to 10¹⁸ per cm³ at 900 K, and the second set's often at heavier doping and lower temperature too. Those values hang on the gap, and on giving electrons and holes the same relaxation time.", "The undoped values hang on the gap, and the coefficient above all on the assumption that electrons and holes have the same relaxation time. At 600 K they hold only for a perfect crystal, since a real one's defects can outnumber so few carriers. At 300 K the gap is too wide for the sums to give them.", "The remaining notes are on the crystal's structure and ground state.", "At its size, the gap in r²SCAN is typically 20 to 40% too narrow, by our tests, and can be under half the real one."]}, "run_times": {"this_property": ["r²SCAN+SOC single point with band energies, 3 runs (5 atoms, 240 k-points): from 9 s (bands at 56 k-points) to 18 s (bands at 142 k-points) on 16 vCPUs (AMD EPYC), summing to 40 s.", "r²SCAN+SOC single point with band energies (5 atoms, 240 k-points, bands at 12 k-points): 11 s on 4 vCPUs (AMD EPYC).", "Gaussian-process model of a hybrid's correction to the bands, 3 runs: 1 to 2 s each on 4 vCPUs (AMD EPYC), summing to 5 s.", "HSE06+SOC single point with band energies, 2 runs (5 atoms, 75 k-points, light settings): 86 s (bands at 20 k-points) and 1.7 min (bands at 26 k-points) on 16 vCPUs (AMD EPYC).", "BoltzTraP2, band interpolation and Boltzmann transport (5 atoms, 10 bands, 230 irreducible k-points): 9 s on 4 vCPUs (AMD EPYC).", "BoltzTraP2, band interpolation and search for valleys (5 atoms, 10 bands, 230 irreducible k-points): 6 s on 4 vCPUs (AMD EPYC).", "Together these used 62 vCPU-minutes."]}}